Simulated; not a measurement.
{"formula": "AcGaIrO6", "space_group": "P312", "property": "effective masses", "method": {"name": "r²SCAN without spin–orbit coupling or phonons, as the bare bands' conductivity masses, averaged over each edge's carriers at 300 K", "program": "The DFT code and BoltzTraP2 26.3.1"}, "notes": ["A carrier's mass is the harmonic mean over directions.", "The distance to the next band is the least at one k-point, among the states within 0.1 eV of the edge.", "The masses are averaged over magnetic domains.", "Spin–orbit coupling on its heavy atoms can change the masses markedly.", "The moments are held in their order, which a real crystal may have lost at 300 K. Another order, even of nearly the same energy, can halve or double a heavy mass.", "The remaining notes are on the crystal's structure and ground state.", "The magnetic orders were compared without spin–orbit coupling, which is strong on Ir, and can change which is lowest.", "r²SCAN can choose the wrong magnetic order, or give one to a crystal that really has none."], "caution": "Some of these results are doubtful; see the notes after them.", "structure": {"cell": {"a": 5.181, "c": 5.366}, "sites": [["Ga", "1a", 0, 0, 0], ["Ac", "1d", "1/3", "2/3", 0.5], ["Ir", "1e", "2/3", "1/3", 0], ["O", "6l", 0.3412, 0.0471, 0.7982]], "relaxed_in": "r²SCAN", "starting_structure": "a calculated one from the Alexandria database"}, "values": {"electron_mass_mₑ": 1.6, "electron_masses_by_direction_mₑ": {"in the ab plane": 1.6, "along c": 1.5}, "electron_density_of_states_mass_mₑ": 1.5, "effective_density_of_conduction_states_at_300_K_per_cm3": 4.8e+19, "distance_to_the_next_conduction_band_of_its_spin_eV": 0.34, "hole_mass_mₑ": 4.8, "hole_masses_by_direction_mₑ": {"in the ab plane": 4.0, "along c": 8.0}, "hole_density_of_states_mass_mₑ": 4.6, "effective_density_of_valence_states_at_300_K_per_cm3": 2.4e+20, "distance_to_the_next_valence_band_of_its_spin_eV": 0.06}, "ground_state": {"method": "r²SCAN", "program": "dft", "energy_above_hull_meV_per_atom": 0, "magnetic_order": "antiferromagnetic", "kind_of_order_is_decided_in_this_method": false}, "notes_on_the_results": {"notes": ["The gap of these bands, 0.56 eV, is well under HSE06's, 1.75, but HSE06 can overstate the gaps of such compounds, so either may be the nearer.", "The real crystal may be a metal, without these band edges.", "The magnetic cell is twice as large as the crystal's primitive cell. That folds the bands, so the next band can be the same one, brought from another wavevector.", "The remaining notes are on the crystal's structure and ground state.", "The magnetic order is undecided, since the states that were compared may fill their orbitals differently.", "Without a U, the gap in r²SCAN of a compound with moments on an open d shell can be several times too narrow."], "on_the_method": {"known_error": "We have no test on magnets or on bands as narrow as its holes', whose masses depend strongly on the functional, and whose real carriers often hop as small polarons."}}, "run_times": {"this_property": ["r²SCAN single point with band energies, 5 runs (18 atoms, 150 k-points, spin-polarised): from 71 s (bands at 68 k-points) to 2.2 min (bands at 320 k-points) on 16 vCPUs (AMD EPYC), summing to 8.2 min.", "BoltzTraP2, band interpolation and Boltzmann transport (18 atoms, 10 bands, 491 irreducible k-points): 7 s on 4 vCPUs (Intel Xeon).", "Together these used 2.2 vCPU-hours."]}}